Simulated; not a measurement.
{"formula": "V2MoSe2S4", "space_group": "P3m1", "property": "Bader charges", "method": {"name": "r²SCAN+rVV10, with Bader's analysis of the density", "program": "our DFT code", "known_error": "In our tests on over 100 crystals, our DFT code's and VASP's mean charges of an element differed by 0.01 e in the median, and by about 0.3 e at most, in perchlorates, where our DFT code's match a calculation with all the electrons."}, "notes": ["A Bader charge is not an oxidation state: in a salt it's usually smaller, and in an alloy it also counts how the atoms share the space.", "Our own script averages the atoms' charges, and gives any maximum of the density on a bond between two like atoms of a non-metal or metalloid to those atoms.", "Electrons between the atoms, as in an electride, count as an atom's unless the density has a maximum there.", "The remaining notes are on the crystal's structure and ground state.", "r²SCAN+rVV10 can give a metal moments that are too large, or that the real one lacks, and can choose the wrong order."], "caution": "The crystal's structure or ground state is in some doubt; see the notes after the results.", "values": {"mean_charges_e": {"V": 1.53, "Mo": 1.03, "Se": -0.5, "S": -0.77}, "mean_basin_volumes_Å3": {"V": 9.0, "Mo": 13.4, "Se": 24.3, "S": 23.3}}, "structure": {"cell": {"a": 3.221, "c": 19.275}, "sites": [["V", "1a", 0, 0, 0], ["V", "1b", "1/3", "2/3", 0.3143], ["Mo", "1a", 0, 0, 0.6426], ["Se", "1b", "1/3", "2/3", 0.555], ["Se", "1b", "1/3", "2/3", 0.7301], ["S", "1a", 0, 0, 0.2381], ["S", "1a", 0, 0, 0.3906], ["S", "1b", "1/3", "2/3", 0.0763], ["S", "1b", "1/3", "2/3", 0.9237]], "relaxed_in": "r²SCAN+rVV10", "starting_structure": "a calculated one from the Alexandria database"}, "ground_state": {"method": "r²SCAN+rVV10", "program": "our DFT code", "energy_above_hull_meV_per_atom": 56, "magnetic_order": "ferrimagnetic", "kind_of_order_is_decided_in_this_method": false}, "notes_on_the_results": {"notes": ["The remaining notes are on the crystal's structure and ground state.", "The magnetic order is undecided, since the lowest states are too close to rank with confidence. Its opposed V moments are equal, as in an antiferromagnet, and it counts as ferrimagnetic only because no symmetry relates their sites.", "The ground state's bands, in r²SCAN+rVV10, touch or overlap only slightly, and that functional can close a real gap."]}, "run_times": {"this_property": ["Our DFT code, r²SCAN+rVV10 single point with Bader charges (9 atoms, 900 k-points, spin-polarised): 49 s on 16 vCPUs (AMD EPYC)."]}}